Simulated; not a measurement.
{"formula": "CaCuAs", "space_group": "P6_3/mmc", "property": "Seebeck coefficient against doping and temperature", "of": {"carriers": "electrons"}, "method": {"name": "Boltzmann equation at a constant relaxation time, on r²SCAN's bands with spin–orbit coupling", "program": "The DFT code and BoltzTraP2 26.3.1", "known_error": "In our tests on six undoped semimetals at 300 K, it had the wrong sign in four, and missed the measured coefficients by 9 to 177 μV/K. In later tests with the DFT code on ScAs and WSi₂, whose bands overlap by over 1 eV, it had the right signs, and missed their small coefficients by up to 7 μV/K. In our tests on 18 doped crystals with gaps under 1 eV in r²SCAN, it missed 76 measured coefficients by 24 μV/K in the median, and nine in ten by under 100."}, "notes": ["BoltzTraP2 interpolated the bands from 206 k-points that symmetry leaves distinct, and misses further points near the edges by about 3 meV.", "The undoped values hang on the gap, and the coefficient above all on the assumption that electrons and holes have the same relaxation time.", "Each mass is that of one parabolic band with as many electrons and the same conductivity or Seebeck coefficient. Those are of the electrons alone, and count the undoped crystal's own among them.", "The values without an axis are for grains of all orientations side by side.", "While one sign of carrier conducts, the coefficient depends on how the relaxation time changes with energy, and not on its length. The second set of values has scattering in proportion to the density of states, which in doped crystals missed measurements by more, nearly always falling short, and sometimes had the wrong sign.", "Doping only moves the Fermi level in the static crystal's bands, which is crude at 10²¹ per cm³. Phonon drag and polarons are left out, and whether the crystal can be so doped or so heated isn't calculated."], "caution": "Some of these results are doubtful; see the notes after them.", "structure": {"cell": {"a": 4.158, "c": 7.945}, "sites": [["Ca", "2a", 0, 0, 0], ["Cu", "2c", "1/3", "2/3", 0.25], ["As", "2d", "1/3", "2/3", 0.75]], "relaxed_in": "r²SCAN", "starting_structure": "a calculated one from the Materials Project"}, "values": {"net_doping_per_cm3": [1e+18, 1e+19, 1e+20, 1e+21], "seebeck_coefficient_microvolt_per_K": {"300 K": [43, -206, -234, -87], "600 K": [53, 17, -221, -160], "900 K": [46, 35, -90, -197]}, "seebeck_coefficient_with_scattering_by_density_of_states_microvolt_per_K": {"300 K": [139, 180, -69, -40], "600 K": [111, 118, 137, -61], "900 K": [102, 104, 122, 10]}, "seebeck_coefficient_by_axis_microvolt_per_K": {"a": {"300 K": [96, -136, -231, -92], "600 K": [94, 68, -183, -165], "900 K": [83, 75, -35, -199]}, "c": {"300 K": [-226, -364, -239, -79], "600 K": [-175, -217, -296, -151], "900 K": [-170, -185, -267, -194]}}, "conductivity_over_relaxation_time_1e18_per_ohm_m_s": {"300 K": [0.54, 0.57, 3.6, 33], "600 K": [3.4, 3.2, 4.3, 32], "900 K": [8.2, 8.0, 7.7, 31]}, "conductivity_over_relaxation_time_by_axis_1e18_per_ohm_m_s": {"a": {"300 K": [0.68, 0.59, 3.2, 30], "600 K": [4.3, 3.9, 4.2, 29], "900 K": [11, 10, 8.8, 29]}, "c": {"300 K": [0.27, 0.52, 4.3, 39], "600 K": [1.6, 1.7, 4.3, 36], "900 K": [3.6, 3.7, 5.5, 33]}}, "undoped_seebeck_coefficient_microvolt_per_K": {"300 K": 71, "600 K": 56, "900 K": 47}, "undoped_seebeck_coefficient_with_scattering_by_density_of_states_microvolt_per_K": {"300 K": 132, "600 K": 110, "900 K": 102}, "undoped_seebeck_coefficient_by_axis_microvolt_per_K": {"a": {"300 K": 115, "600 K": 97, "900 K": 84}, "c": {"300 K": -184, "600 K": -169, "900 K": -169}}, "undoped_conductivity_over_relaxation_time_1e18_per_ohm_m_s": {"300 K": 0.58, "600 K": 3.4, "900 K": 8.3}, "undoped_conductivity_over_relaxation_time_by_axis_1e18_per_ohm_m_s": {"a": {"300 K": 0.74, "600 K": 4.3, "900 K": 11}, "c": {"300 K": 0.26, "600 K": 1.5, "900 K": 3.6}}, "undoped_carriers_of_each_sign_per_cm3": {"300 K": 3.2e+18, "600 K": 2.2e+19, "900 K": 5.8e+19}, "fermi_level_above_the_conduction_band_bottom_eV": {"300 K": [-0.09, -0.06, 0.0, 0.12], "600 K": [-0.14, -0.13, -0.06, 0.09], "900 K": [-0.19, -0.19, -0.13, 0.05]}, "conductivity_mass_in_electron_masses": {"300 K": [0.79, 0.79, 0.79, 0.85], "600 K": [0.84, 0.84, 0.85, 0.89], "900 K": [0.9, 0.9, 0.91, 0.94]}, "seebeck_mass_in_electron_masses": {"300 K": [2.8, 2.9, 2.8, 3.1], "600 K": [3.1, 3.1, 3.1, 3.4], "900 K": [3.3, 3.3, 3.3, 3.4]}, "highest_power_factor_over_relaxation_time_1e10_W_per_m_K2_s": {"300 K": 26, "600 K": 81, "900 K": 120}, "doping_at_that_power_factor_per_cm3": {"300 K": 5e+20, "600 K": 1e+21, "900 K": 1e+21}, "seebeck_coefficient_at_that_power_factor_microvolt_per_K": {"300 K": -126, "600 K": -160, "900 K": -197}, "gap_of_these_bands_eV": 0.08}, "ground_state": {"method": "r²SCAN", "program": "dft", "energy_above_hull_meV_per_atom": 0, "magnetic_order": "none"}, "notes_on_the_results": {"notes": ["The undoped crystal's own electrons and holes change the coefficient by 10 μV/K or more up to 10¹⁹ per cm³ at 300 K, up to 10²⁰ at 600 K and up to 10²⁰ at 900 K, and the second set's often at heavier doping and lower temperature too. Those values, of which some even have their sign reversed, hang on the gap, and on giving electrons and holes the same relaxation time. r²SCAN usually makes a gap too narrow. HSE06 gives these bands a gap of 0.48 eV.", "The bands have a gap of 0.08 eV, against a gap of 0.12 eV without spin–orbit coupling. A narrow gap or an overlap can change much with the method, and these results with it.", "Within 0.3 eV of their bottom, the conduction bands have minima at a point near k = (0.5, 0, 0.31) (6 valleys) and at M (3 valleys, 0.18 eV higher). Here k is in the reciprocal axes of the conventional cell. Valleys with a barrier of under 15 meV between them count as one.", "The highest power factor is sought among the dopings of 10¹⁷ to 10²¹ per cm³ that give the coefficient the carriers' own sign, and leave the Fermi level within 0.5 eV of the gap. At 600 and 900 K it is still rising at one of those limits.", "The remaining notes are on the crystal's structure and ground state.", "In r²SCAN, a gap as narrow as this crystal's is often half the real one, or less."]}, "run_times": {"this_property": ["r²SCAN+SOC single point with band energies, 3 runs (6 atoms, 196 k-points): from 11 s (bands at 36 k-points) to 17 s (bands at 117 k-points) on 16 vCPUs (AMD EPYC), summing to 42 s.", "r²SCAN+SOC single point with band energies (6 atoms, 196 k-points, bands at 6 k-points): 17 s on 4 vCPUs (AMD EPYC).", "BoltzTraP2, band interpolation and Boltzmann transport (6 atoms, 7 bands, 206 irreducible k-points): 16 s on 4 vCPUs (Intel Xeon).", "BoltzTraP2, band interpolation and search for valleys (6 atoms, 7 bands, 206 irreducible k-points): 14 s on 4 vCPUs (Intel Xeon).", "Together these used 14 vCPU-minutes."]}}